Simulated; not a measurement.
{"formula": "ScAgAuIn", "space_group": "F-43m", "property": "Bader charges", "method": {"name": "r²SCAN, with Bader's analysis of the density", "program": "our DFT code", "known_error": "In our tests on over 100 crystals, our DFT code's and VASP's mean charges of an element differed by 0.01 e in the median, and by about 0.3 e at most, in perchlorates, where our DFT code's match a calculation with all the electrons."}, "notes": ["A Bader charge is not an oxidation state: in a salt it's usually smaller, and in an alloy it also counts how the atoms share the space.", "Our own script averages the atoms' charges, and gives any maximum of the density on a bond between two like atoms of a non-metal or metalloid to those atoms.", "Electrons between the atoms, as in an electride, count as an atom's unless the density has a maximum there.", "The values leave out spin–orbit coupling."], "values": {"mean_charges_e": {"Sc": 1.6, "Ag": -0.58, "Au": -1.31, "In": 0.3}, "mean_basin_volumes_Å3": {"Sc": 11.3, "Ag": 20.7, "Au": 25.2, "In": 19.0}}, "structure": {"cell": {"a": 6.73}, "sites": [["Sc", "4a", 0, 0, 0], ["Ag", "4c", 0.25, 0.25, 0.25], ["Au", "4d", 0.75, 0.75, 0.75], ["In", "4b", 0.5, 0.5, 0.5]], "relaxed_in": "r²SCAN", "starting_structure": "a calculated one from the Alexandria database"}, "ground_state": {"method": "r²SCAN", "program": "our DFT code", "energy_above_hull_meV_per_atom": 31, "magnetic_order": "none"}, "run_times": {"this_property": ["Our DFT code, r²SCAN single point with Bader charges (4 atoms, 14×14×14 k-mesh): 16 s on 4 vCPUs (AMD EPYC)."]}}